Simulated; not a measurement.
{"formula": "Li6CaBr8", "space_group": "Fm-3m", "property": "band gap", "method": {"name": "HSE06, without phonons or spin–orbit coupling, but for the values that name the coupling", "program": "dft"}, "notes": ["The change that spin–orbit coupling makes to the gap is from HSE06 made self-consistent with it."], "values": {"band_gap_eV": 5.99, "gap_type": "direct", "valence_top_at": "Γ", "conduction_bottom_at": "Γ", "least_direct_gap_eV": 5.99, "band_gap_with_spin_orbit_eV": 5.8, "least_direct_gap_with_spin_orbit_eV": 5.8}, "structure": {"cell": {"a": 11.141}, "sites": [["Li", "24d", 0, 0.25, 0.25], ["Ca", "4a", 0, 0, 0], ["Br", "8c", 0.25, 0.25, 0.25], ["Br", "24e", 0.2544, 0, 0]], "relaxed_in": "r²SCAN", "starting_structure": "a calculated one from the Alexandria database"}, "ground_state": {"method": "r²SCAN", "program": "dft", "energy_above_hull_meV_per_atom": 23, "band_gap_eV": 5.63, "magnetic_order": "none"}, "notes_on_the_results": {"on_the_method": {"known_error": "In our tests on ten ionic halides to which it gave 4 to 6 eV, HSE06 was 1.1 to 2.6 eV narrower than the measured band gap."}}, "run_times": {"this_property": ["HSE06 single point with band energies (15 atoms, 16 k-points, bands at 2 k-points): 13 s on 16 vCPUs (Intel Xeon).", "r²SCAN+SOC single point with band energies (15 atoms, 16 k-points, with a search for the band edges over many further k-points): 7 s on 16 vCPUs (Intel Xeon).", "HSE06+SOC single point (15 atoms, 16 k-points): 40 s on 16 vCPUs (Intel Xeon).", "Together these used 16 vCPU-minutes."]}}